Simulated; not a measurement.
{"formula": "BaBi2B4O10", "space_group": "P2_1/c", "property": "point defect", "of": {"defect": "interstitial H"}, "method": {"name": "r²SCAN supercell at one k-point, searched from several starting structures in PBEsol, corrected for its size, and set against HSE06's band edges", "program": "VASP 6.6.1, with our DFT code for the band edges and the permittivity, and pydefect 0.10.1 for the correction", "known_error": "Hydrogen's levels were 0.07 eV from measured ones on average in eight semiconductors, though in wide gaps it came out deep where a shallow state is also seen; formation energies were 0.5 eV off for Schottky and Frenkel pairs, nearly all in halides, and a like calculation of neutral oxygen vacancies was 0.8 eV off."}, "notes": ["Charges from +1 to −1 were calculated, in a supercell of 136 atoms whose images lie 12.0 Å apart. There, at one mean-value k-point, away from Γ, VASP relaxed ten defect structures with PBEsol, and then, with r²SCAN, the best at each charge that the defect held. A relaxation stops, often at its first step in the second functional, once it is predicted to gain under 4 meV more in the first or 8 meV in the second, and that gain is counted. One that runs out of steps may have up to 50 meV left. The size correction (after Kumagai and Oba) uses a static permittivity of 11.1 to 16.0 by axis.", "Only its likeliest places were calculated, so a lower one may have been missed. Only the nearest neighbours are listed, so longer bonds may be left out. In such a compound of Bi, HSE06's gap may be too wide as well as too narrow, and the levels' depths err with it. The edges' error also passes into the formation energies of charged states, and of those with a shallow or localised carrier.", "The remaining notes are on the crystal's structure and ground state.", "With spin–orbit coupling a gap in r²SCAN is usually too narrow, so it needn't be nearer the real one than the gap without."], "caution": "The crystal's structure or ground state is in some doubt; see the notes after the results.", "structure": {"cell": {"a": 10.173, "b": 6.392, "c": 12.491, "beta": 102.99}, "sites": [["Ba", "4e", 0.1276, 0.0936, 0.3765], ["Bi", "4e", 0.273, 0.6493, 0.6283], ["Bi", "4e", 0.4834, 0.178, 0.6169], ["B", "4e", 0.0063, 0.1094, 0.1048], ["B", "4e", 0.1971, 0.1292, 0.659], ["B", "4e", 0.2166, 0.5842, 0.3276], ["B", "4e", 0.3879, 0.2049, 0.8297], ["O", "4e", 0.0556, 0.5818, 0.6374], ["O", "4e", 0.0889, 0.2353, 0.5766], ["O", "4e", 0.1264, 0.6641, 0.3996], ["O", "4e", 0.1323, 0.0083, 0.73], ["O", "4e", 0.2733, 0.5024, 0.0966], ["O", "4e", 0.2874, 0.7272, 0.7982], ["O", "4e", 0.2889, 0.2124, 0.2257], ["O", "4e", 0.313, 0.0653, 0.8885], ["O", "4e", 0.4385, 0.124, 0.4054], ["O", "4e", 0.4959, 0.0965, 0.7901]], "relaxed_in": "r²SCAN", "starting_structure": "a calculated one from the Materials Project"}, "values": {"host_band_gap_eV": 4.7, "stable_charges": [1, -1], "transition_levels": [{"charges": "+1/-1", "above_valence_band_eV": 3.12, "below_conduction_band_eV": 1.58}], "formation_energy_with_fermi_level_at_valence_band_top_eV": {"+1": -1.35, "0": 2.41, "-1": 4.88}, "formation_energy_with_fermi_level_in_mid_gap_eV": 1.0, "growth_for_these_energies": {"favours_the_defect": "most", "chemical_potentials_from_elements_at_0_K_eV": {"H": -0.71}, "in_equilibrium_with": ["H₂ gas at 1000 K and 1 bar"]}}, "ground_state": {"method": "r²SCAN", "program": "our DFT code", "energy_above_hull_meV_per_atom": 0, "magnetic_order": "none"}, "notes_on_the_results": {"notes": ["Aligned by the mean electrostatic potential, HSE06's valence-band top lies 0.59 eV below r²SCAN's, and its conduction-band bottom 0.22 eV above r²SCAN's, whose gap is 3.89 eV with the supercell's settings. These values leave out spin–orbit coupling, which narrows the ground state's gap by 0.41 eV. Unless it is said below, a deep level stays put while those edges move, so its depth changes by that edge's shift.", "The level (+1/−1) takes more than one electron at once (negative U), and there the charge 0 lies 0.65 eV higher.", "At a charge of +1, it has 1 O at 1.06 Å. At a charge of −1, it has 2 Bi at 1.95 to 2.10 Å.", "H₂ is taken as no richer than at 1000 K and 1 bar, and all else is at 0 K. Steam and hydrogen's other gaseous compounds are counted only as solids at 0 K, so in a crystal that hydrogen reduces easily the true formation energy is higher. With the Fermi level less than 1.35 eV above the valence-band top its energy is below zero, so it would form until it had pushed the Fermi level back.", "The remaining notes are on the crystal's structure and ground state.", "The ground state's band edges weren't searched for again with spin–orbit coupling, so its gap with that may be too wide.", "Without spin–orbit coupling, a wide gap in r²SCAN of an oxide of Bi is typically within about 10% of the measured edge of absorption."]}, "run_times": {"this_property": ["Our DFT code, r²SCAN single point (68 atoms, 18 k-points): 20 s on 16 vCPUs (AMD EPYC).", "Our DFT code, HSE06 single point with band energies (68 atoms, 12 k-points, bands at 2 k-points): 6.1 min on 32 vCPUs (AMD EPYC).", "Our DFT code, r²SCAN single point with band energies (68 atoms, 30 k-points, bands at 4 k-points): 18 s on 16 vCPUs (AMD EPYC).", "Our DFT code, r²SCAN DFPT Γ-point phonons, permittivity and Born charges with their ground state (68 atoms, 18 k-points, further k-points of its own for the field's response): 7.0 min on 16 vCPUs (AMD EPYC).", "pydefect, finite-size charge corrections, 11 runs: 2 to 5 s each on 4 vCPUs (AMD EPYC), summing to 42 s.", "Its runs, timed or not, include those on the perfect crystal, and any on an element, but not those behind its hull of competing phases."]}}